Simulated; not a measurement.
{"formula": "Nb4N5", "space_group": "I4/m", "property": "vacancy", "of": {"defect": "N vacancy", "site": ["N", "8h", 0.1921, 0.5927, 0], "charge": 0}, "method": {"name": "r²SCAN supercell, relaxed in a fixed cell", "program": "dft", "known_error": "In 25 pure metals the vacancy's energy was 0.3 eV from the measured one on average and up to 1.1 eV off; no alloy or metallic compound was checked, and of magnetic compounds only two oxides, whose O vacancies were 0.3 and 0.9 eV too high."}, "notes": ["It is in a supercell of 72 atoms that repeats every 9.7 Å.", "In the compound the chemical potential of N is at most its element's, and wherever it is lower, the vacancy costs less by as much.", "An element's sites are numbered in the order in which the structure lists them."], "structure": {"cell": {"a": 6.879, "c": 4.28}, "sites": [["Nb", "8h", 0.1051, 0.2837, 0], ["N", "2a", 0, 0, 0], ["N", "8h", 0.1921, 0.5927, 0]], "relaxed_in": "r²SCAN", "starting_structure": "a measured one from the Crystallography Open Database"}, "values": {"formation_energy_with_its_atom_put_in_its_element_eV": 2.44, "the_same_with_no_atom_moved_eV": 2.76, "element_as": "N₂ molecules", "change_of_net_moment_muB": 0.0}, "ground_state": {"method": "r²SCAN", "program": "dft", "energy_above_hull_meV_per_atom": 26, "magnetic_order": "none"}, "notes_on_the_results": {"notes": ["Of the sites that DFT relaxed, the cheapest is N2.", "Relaxing moves the nearest atoms: 5 Nb by between 0.07 Å inwards and 0.09 Å outwards.", "A learned potential (PET-OMat) gave DFT its first guesses, and found no other low minimum by pushing the atoms around this vacancy. Also relaxed: N1, 1.67 eV higher (its largest move is Nb's 0.27 Å). That comparison is only on the relaxation's coarser k-points."]}, "run_times": {"this_property": ["The learned potential PET-OMat, relaxations of a supercell with a vacancy (71 atoms, 2 defect positions): 57 s on 16 vCPUs (AMD EPYC).", "r²SCAN relaxation in a fixed cell, 2 runs (71 atoms, 3×3×3 k-mesh): 4 s (8 steps) and 5 s (7 steps) on one H100 GPU.", "r²SCAN relaxation in a fixed cell (72 atoms, 3×3×3 k-mesh, 6 steps): 42 s on 16 vCPUs (AMD EPYC).", "r²SCAN single point, 3 runs (71 atoms, 3×3×3 k-mesh, spin-polarised): 3 to 5 s each on one H100 GPU, summing to 12 s.", "r²SCAN single point, 5 runs: from 19 s (71 atoms, 3×3×3 k-mesh) to 4.3 min (71 atoms, 200 k-points) on 16 vCPUs, summing to 6.0 min.", "r²SCAN single point (9 atoms, 216 k-points): 14 s on 4 vCPUs (Intel Xeon 6975P-C).", "Together these used 2.1 vCPU-hours and 21 s of an H100.", "Its runs, timed or not, include those on the perfect crystal, but not any shared ones behind its element's energy."]}}